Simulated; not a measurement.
{"formula": "LaSbP2", "space_group": "Cm", "property": "relaxed structure and formation energy", "method": {"name": "r²SCAN", "program": "dft", "known_error": "On compounds other than oxides and halides in our tests, it missed measured formation enthalpies by 0.06 eV per atom and volumes by 1.6% on average. Its competing phases and elements may have used any of our builds. Put on one zero, their energies agreed within 0.13 meV per atom in nine of ten, but about one magnetic run in fifty ended in another state."}, "notes": ["A learned potential took the relaxation's first steps, and DFT finished it. No distortion of lower symmetry was looked for, except any that an order of spins or orbitals brings, so the crystal may be unstable against one.", "The values with spin–orbit coupling rest on a further run, with no atom moved. All the others leave it out.", "The hull is built from a list of measured and predicted phases of these elements, in the same method. Most of those were relaxed by a learned potential and then loosely by DFT, which in a few left the potential's cell as it was.", "A label such as P1 counts that element's sites, in the structure's order.", "Our list of phases has no other structure of this formula, so none was compared."], "caution": "Some of these results are doubtful; see the notes after them.", "values": {"formation_energy_eV_per_atom": -0.87, "energy_above_hull_meV_per_atom": 86, "cohesive_energy_eV_per_atom": 4.18, "band_gap_eV": 0.0, "states_at_fermi_level_per_eV_per_atom": 0.01, "unenhanced_sommerfeld_coefficient_mJ_per_K2_per_mol_of_atoms": 0.02, "density_g_per_cm3": 5.41, "volume_Å3_per_atom": 24.75, "magnetic_order": "none", "formation_energy_with_spin_orbit_eV_per_atom": -0.868, "band_gap_with_spin_orbit_eV": 0.0, "states_at_fermi_level_with_spin_orbit_per_eV_per_atom": 0.011, "dimensions_of_bonding": 3, "is_polar": true, "nearest_neighbours_Å": {"Sb–P": 2.46, "La–P": 3.0}, "neighbours": {"La": "7 P at 3.00 to 3.22 Å, 2 Sb at 3.38 and 3.55 Å and 2 La at 4.00 Å [2 more Sb at 4.06 Å]", "Sb": "5 P (1 at 2.46, 2 at 2.67 and 2 at 3.29 Å) and 2 La at 3.38 and 3.55 Å [2 more P at 3.80 Å]", "P1": "1 Sb at 2.46 Å and 4 La (2 at 3.00 and 2 at 3.01 Å)", "P2": "4 Sb (2 at 2.67 and 2 at 3.29 Å, the nearest two 97° apart) and 3 La (1 at 3.17 and 2 at 3.22 Å)"}, "shortest_distances_of_other_pairs_Å": {"Sb–Sb": 4.0}, "lowest_mixture_of_other_formulas": [{"formula": "LaP2", "space_group": "Cc", "share_of_atoms": 0.75, "formation_energy_eV_per_atom": -1.275, "structure_is_from": "the Materials Project"}, {"formula": "Sb", "share_of_atoms": 0.25}], "energy_above_that_mixture_meV_per_atom": 86}, "structure": {"cell": {"a": 11.361, "b": 3.999, "c": 4.36, "beta": 91.62}, "sites": [["La", "2a", 0, 0, 0], ["Sb", "2a", 0.237, 0, 0.5487], ["P", "2a", 0.4525, 0, 0.4979], ["P", "2a", 0.721, 0, 0.9509]], "relaxed_in": "r²SCAN", "before_relaxation": {"source": "a calculated one from the Alexandria database", "space_group": "Cm", "cell": {"a": 11.31, "b": 4.013, "c": 4.34, "beta": 91.26}, "sites": [["La", "2a", 0, 0, 0], ["Sb", "2a", 0.2377, 0, 0.5443], ["P", "2a", 0.4568, 0, 0.4989], ["P", "2a", 0.7194, 0, 0.9554]]}}, "notes_on_the_results": {"notes": ["The states at the Fermi level are averaged over about 0.1 eV. The mesh of k-points doesn't resolve so few, so they and the Sommerfeld coefficient are only rough.", "Through its 7 P, La shares faces with 2 La, edges with 2 La and 6 Sb, and corners with 8 La and 4 Sb. Through its 5 P, Sb shares edges with 6 La and 4 Sb, and corners with 4 La and 4 Sb (Sb–P–Sb 167°).", "The formation energy is relative to double hcp La, rhombohedral Sb and black P (measured enthalpies usually start from red P or else from white P, which lies higher).", "No moments survive from a start with parallel spins.", "It has no gap, as the valence and conduction bands overlap, by at least 0.11 eV.", "With spin–orbit coupling it has no gap, as the valence and conduction bands overlap by at least 0.17 eV. Without it there is none, as they overlap by at least 0.11 eV. The two overlaps come from different k-points, so a change in them needn't all be the coupling's.", "Its bands, in r²SCAN, touch or overlap only slightly, and that functional can close a real gap."]}, "run_times": {"relaxation_and_ground_state": ["The learned potential PET-MAD, first guess at the structure, which DFT may not use (4 atoms): 15 s on 4 vCPUs (AMD EPYC).", "r²SCAN single point, 4 runs (4 atoms): from 9 s (324 k-points, light settings) to 15 s (324 k-points, spin-polarised, light settings) on 4 vCPUs (AMD EPYC), summing to 48 s.", "r²SCAN relaxation (4 atoms, 200 k-points, 6 steps): 17 s on 4 vCPUs (AMD EPYC).", "r²SCAN relaxation (4 atoms, 2,112 k-points, 6 steps): 30 s on 16 vCPUs (AMD EPYC).", "r²SCAN single point with band energies, 2 runs (4 atoms, 480 k-points): 10 s (bands at 579 k-points) and 19 s (bands at 2,060 k-points) on 16 vCPUs (AMD EPYC).", "r²SCAN single point with band energies, 2 runs (4 atoms, 480 k-points): 11 s (bands at 46 k-points) and 12 s (bands at 30 k-points) on 4 vCPUs (AMD EPYC).", "r²SCAN single point with density of states (4 atoms, 1,500 k-points): 20 s on 16 vCPUs (AMD EPYC).", "r²SCAN+SOC single point with density of states (4 atoms, 1,500 k-points): 80 s on 16 vCPUs (AMD EPYC).", "r²SCAN+SOC single point with band energies (4 atoms, 1,500 k-points, bands at 11 k-points): 29 s on 16 vCPUs (AMD EPYC).", "Together these used 57 vCPU-minutes."]}}